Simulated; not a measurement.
{"material": "amorphous SiO₂/largely crystalline HfO₂ with an oxide layer of 75% Ti and 25% Bi", "family": "dipole layers between amorphous silica and largely crystalline hafnia", "design": {"dopant": "Ti", "codopant": "Bi", "share": 25}, "added_cations_1e14_per_cm2": {"Bi": 1.81, "Ti": 5.44}, "method": "Learned potentials made this structure. NEP89 quenched the two films, and PET-MAD relaxed them, and then, with every mass set to 25 u, melted the middle of the stack at 5000 K, held it at 3200 K for 4.5 ps, cooled it to 1400 K in 9 ps and then to 100 K, and relaxed it. r²SCAN at 500 eV (PAW, Γ point, dipole correction) then relaxed it for up to 12 steps, towards 0.12 eV/Å. Atoms tagged 0 stayed where the potentials put them, and those tagged 2 moved as one body. The undoped stacks' and crystalline oxides' values were calculated beforehand in the DFT code, with the same PAW files. A threshold shift is the vacuum step of a blank, which is the same stack with a layer of HfO₂, less this stack's.", "check_against_measurements": "This method missed its check: for six elements, differences between mean shifts were 0.32 V off, where 0.25 was allowed and predicting no change gives 0.44. That supports a large change's direction, and not its size. The other quantities are unchecked. No measured shift was compared for Bi. Measured with Ti alone, in other stacks: about +0.25 V for 1 nm of its oxide (Maeng et al., Applied Physics Letters 96, 082905, 2010).", "limits": "There is no silicon channel, gate metal or fixed charge, and the layer was put at the interface by hand. The potentials have no explicit long-range electrostatics. PET-MAD's energies favour large dipoles more than r²SCAN's do, so it probably exaggerates differences between layers. The slab's free faces can set its gap. The melt's height is fixed by an assumed volume for each oxide, which the added thickness mostly repeats.", "note": "This is one small glass. Its step scatters from glass to glass by 0.6 to 1.2 V, depending on the layer, so only the mean of many is a prediction. A state's shares are as the DFT code divides it among the atoms, and another division would give other shares.", "zero_of_the_shifts": "The blank only adds HfO₂ to HfO₂, which should shift nothing, yet its vacuum step lies 0.26 ± 0.05 V from that of the stack with no layer, for an unknown cause. So the zero of these shifts is unsure by about that much, and those from the blank were mostly more negative than the measured ones.", "threshold_shift_of_all_cells_V": {"mean": -0.28, "standard_error": 0.057, "cells": 126, "mean_from_the_stack_with_no_layer": -0.018}, "r2SCAN": {"vacuum_step_hafnia_less_silica_eV": -1.262, "slab_gap_eV": 2.931, "highest_filled_state_shares": {"O": 0.92, "Si": 0.07, "Hf": 0.0, "Ti": 0.0, "Bi": 0.01}, "lowest_empty_state_shares": {"O": 0.19, "Si": 0.0, "Hf": 0.04, "Ti": 0.77, "Bi": 0.0}, "threshold_shift_V": 0.159, "largest_force_left_eV_per_angstrom": 0.12, "dopants": {"Bi": {"effective_coordination_number": 3.24, "oxygen_bond_angstrom": 2.151, "share_of_its_oxygens_on_Si": 0.5, "share_of_its_oxygens_on_Hf": 0.5}, "Ti": {"effective_coordination_number": 4.39, "oxygen_bond_angstrom": 1.881, "share_of_its_oxygens_on_Si": 0.26, "share_of_its_oxygens_on_Hf": 0.74}}, "Si_O_Si_bridges": 40, "oxygens_on_one_Si": 15, "O_O_bonds": 0}, "structure_from_the_learned_potentials": {"cell_angstrom": [10.5, 10.5, 29.0], "elements": "O Si O Si O O Si Si O Si O Si O O O O Si O O O O Si Si O O O Si O O O O O Si O O O O Si O O O O Si O O Si Si Si O O O Si O O Si O O O O O O Si Si O O O O O Si Si Si Si O O O O O Hf O Hf O Hf O O O O Hf O O O Hf O O O Hf Hf O O O O O Hf O O O Hf O O O O O Hf Hf Hf Hf Hf Hf O O Hf O O O O Hf Hf O Hf O O Hf O Hf O O O O Hf Hf Hf O O O O O O Ti O O Ti O Bi O O Ti O O O Ti Ti O O Bi O O O Ti", "tags": "11000111100000111010100001100110101010001001010000001100100111111111110012121112111122121221121111122122122212211212212221221212222211112212121111111111111111111111111", "positions_angstrom": [[2.559, 9.92, 12.902], [5.962, 2.738, 10.758], [5.775, 4.204, 5.485], [0.482, 7.724, 6.128], [7.397, 4.171, 7.495], [1.912, 0.41, 9.972], [5.417, 10.351, 10.744], [4.78, 5.347, 11.722], [6.725, 2.752, 12.179], [7.151, 4.893, 6.048], [1.87, 5.605, 8.364], [2.647, 4.184, 8.374], [4.549, 8.046, 6.386], [10.038, 4.964, 7.36], [7.034, 2.656, 9.564], [7.57, 5.294, 10.048], [6.443, 6.413, 9.697], [0.224, 9.252, 5.584], [7.696, 7.597, 9.636], [6.677, 8.81, 7.499], [5.052, 1.415, 10.525], [1.114, 0.074, 6.037], [10.056, 5.0, 5.729], [2.691, 8.866, 8.289], [0.391, 0.531, 7.405], [4.436, 1.986, 13.187], [8.866, 3.188, 15.183], [0.072, 7.45, 7.704], [1.223, 1.496, 5.255], [10.101, 5.986, 9.818], [0.699, 2.271, 11.728], [8.544, 4.627, 5.224], [2.618, 9.428, 9.819], [0.797, 4.043, 5.248], [1.153, 1.437, 14.325], [3.434, 2.932, 5.54], [6.772, 10.013, 9.89], [5.918, 7.465, 7.017], [4.088, 4.281, 7.639], [10.306, 6.548, 5.246], [5.546, 6.616, 11.01], [8.363, 1.619, 7.59], [0.286, 5.98, 8.384], [5.089, 4.116, 10.697], [2.669, 10.062, 6.09], [8.755, 6.234, 10.692], [9.507, 0.617, 8.212], [7.537, 9.067, 8.845], [5.611, 6.534, 8.31], [2.092, 7.518, 6.076], [8.942, 9.605, 8.317], [4.738, 3.371, 6.442], [5.256, 4.859, 13.221], [9.904, 1.232, 9.662], [7.131, 2.637, 7.98], [1.788, 3.089, 7.502], [9.797, 3.258, 13.836], [5.706, 2.26, 7.213], [6.842, 6.506, 6.08], [7.781, 8.201, 18.031], [4.192, 9.484, 10.162], [0.565, 0.961, 10.75], [10.376, 8.286, 14.959], [8.956, 6.545, 12.162], [2.568, 3.727, 9.917], [1.783, 8.483, 10.897], [5.522, 10.038, 12.325], [9.138, 4.561, 16.116], [1.226, 9.218, 12.302], [0.752, 2.652, 13.366], [1.808, 2.898, 5.864], [3.081, 8.616, 6.724], [7.255, 5.711, 18.052], [2.093, 8.996, 23.772], [4.608, 0.579, 17.912], [5.594, 8.994, 23.768], [2.053, 2.513, 19.78], [0.399, 6.975, 19.686], [7.102, 3.184, 18.168], [3.844, 2.597, 23.334], [5.558, 2.812, 20.049], [3.937, 1.49, 19.682], [9.376, 2.023, 16.16], [0.244, 3.5, 18.47], [3.846, 4.066, 21.943], [7.346, 4.065, 21.952], [8.884, 4.271, 18.382], [2.102, 6.553, 23.716], [9.175, 8.074, 20.051], [0.343, 4.069, 21.955], [7.343, 2.592, 23.338], [1.033, 7.349, 15.645], [5.617, 0.2, 20.14], [9.093, 6.552, 23.723], [5.772, 9.363, 18.068], [3.907, 6.866, 19.551], [4.369, 0.206, 15.125], [4.054, 2.992, 18.15], [2.017, 5.385, 19.888], [2.097, 3.745, 23.764], [7.348, 1.34, 21.752], [3.738, 1.598, 16.413], [3.852, 6.594, 21.758], [0.336, 1.343, 21.757], [4.56, 3.276, 15.451], [5.596, 5.183, 22.24], [0.341, 9.315, 21.958], [7.347, 6.593, 21.761], [1.817, 3.878, 13.327], [3.842, 9.314, 21.951], [9.092, 3.744, 23.772], [7.296, 7.012, 16.325], [2.232, 4.013, 18.281], [3.845, 7.845, 23.344], [0.57, 0.95, 16.195], [0.343, 7.848, 23.351], [9.094, 5.184, 22.248], [2.179, 7.879, 19.924], [5.595, 1.3, 23.704], [7.344, 7.845, 23.348], [3.843, 1.339, 21.752], [9.003, 0.261, 20.197], [7.346, 9.312, 21.954], [5.595, 6.55, 23.717], [9.197, 9.613, 18.601], [0.342, 2.596, 23.342], [5.638, 5.43, 20.103], [5.595, 10.428, 22.235], [0.346, 6.595, 21.766], [9.092, 8.996, 23.776], [2.092, 10.432, 22.241], [5.591, 3.742, 23.764], [7.474, 6.926, 19.698], [2.237, 10.397, 16.925], [7.308, 3.027, 14.801], [9.014, 5.44, 20.093], [2.092, 1.304, 23.708], [9.092, 10.432, 22.242], [7.248, 1.573, 19.642], [2.097, 5.185, 22.242], [0.402, 8.383, 13.412], [9.09, 1.301, 23.715], [0.042, 0.779, 18.292], [5.713, 7.955, 19.624], [8.955, 2.752, 19.852], [1.974, 2.421, 16.778], [2.225, 9.367, 18.474], [10.142, 9.696, 15.704], [10.16, 6.091, 17.955], [5.574, 4.161, 18.706], [2.445, 10.495, 19.93], [4.067, 5.331, 15.274], [0.12, 10.282, 11.762], [0.484, 8.624, 18.326], [5.818, 3.098, 13.739], [3.286, 5.867, 11.909], [1.688, 4.992, 16.553], [3.802, 8.424, 18.135], [4.153, 0.219, 13.376], [0.183, 1.965, 19.685], [4.063, 5.429, 18.065], [7.427, 0.21, 18.144], [1.56, 4.843, 11.441], [6.028, 5.728, 15.642], [5.992, 8.464, 16.323], [9.073, 7.299, 15.299], [0.179, 5.849, 16.235]]}, "structure_after_r2SCAN": {"cell_angstrom": [10.5, 10.5, 29.0], "elements": "O Si O Si O O Si Si O Si O Si O O O O Si O O O O Si Si O O O Si O O O O O Si O O O O Si O O O O Si O O Si Si Si O O O Si O O Si O O O O O O Si Si O O O O O Si Si Si Si O O O O O Hf O Hf O Hf O O O O Hf O O O Hf O O O Hf Hf O O O O O Hf O O O Hf O O O O O Hf Hf Hf Hf Hf Hf O O Hf O O O O Hf Hf O Hf O O Hf O Hf O O O O Hf Hf Hf O O O O O O Ti O O Ti O Bi O O Ti O O O Ti Ti O O Bi O O O Ti", "tags": "11000111100000111010100001100110101010001001010000001100100111111111110012121112111122121221121111122122122212211212212221221212222211112212121111111111111111111111111", "positions_angstrom": [[2.782, 9.857, 12.835], [6.036, 2.708, 10.814], [5.775, 4.204, 5.485], [0.482, 7.724, 6.128], [7.397, 4.171, 7.495], [1.969, 0.329, 9.964], [5.495, 10.327, 10.732], [4.889, 5.289, 11.819], [6.9, 2.722, 12.176], [7.151, 4.893, 6.048], [1.87, 5.605, 8.364], [2.647, 4.184, 8.374], [4.549, 8.046, 6.386], [10.038, 4.964, 7.36], [7.037, 2.634, 9.561], [7.601, 5.292, 10.004], [6.454, 6.408, 9.699], [0.224, 9.252, 5.584], [7.674, 7.616, 9.65], [6.677, 8.81, 7.499], [5.1, 1.392, 10.639], [1.114, 0.074, 6.037], [10.056, 5.0, 5.729], [2.691, 8.866, 8.289], [0.391, 0.531, 7.405], [4.751, 1.878, 13.35], [9.219, 2.921, 15.215], [0.072, 7.45, 7.704], [1.223, 1.496, 5.255], [10.133, 5.99, 9.836], [0.818, 2.115, 11.716], [8.544, 4.627, 5.224], [2.713, 9.38, 9.814], [0.797, 4.043, 5.248], [1.46, 1.254, 14.288], [3.434, 2.932, 5.54], [6.835, 10.085, 9.849], [5.918, 7.465, 7.017], [4.088, 4.281, 7.639], [10.306, 6.548, 5.246], [5.601, 6.562, 11.043], [8.363, 1.619, 7.59], [0.286, 5.98, 8.384], [5.14, 4.059, 10.78], [2.669, 10.062, 6.09], [8.776, 6.209, 10.693], [9.507, 0.617, 8.212], [7.537, 9.067, 8.845], [5.611, 6.534, 8.31], [2.092, 7.518, 6.076], [8.942, 9.605, 8.317], [4.738, 3.371, 6.442], [5.458, 4.784, 13.274], [9.933, 1.12, 9.704], [7.131, 2.637, 7.98], [1.788, 3.089, 7.502], [10.085, 3.058, 13.846], [5.706, 2.26, 7.213], [6.842, 6.506, 6.08], [8.32, 7.862, 18.002], [4.298, 9.467, 10.095], [0.62, 0.817, 10.761], [10.847, 8.009, 14.991], [8.924, 6.53, 12.168], [2.617, 3.738, 9.919], [1.956, 8.38, 10.882], [5.693, 9.913, 12.274], [9.557, 4.285, 16.14], [1.453, 9.105, 12.297], [1.016, 2.461, 13.327], [1.808, 2.898, 5.864], [3.081, 8.616, 6.724], [7.789, 5.37, 18.054], [2.648, 8.637, 23.736], [5.135, 0.245, 17.858], [6.148, 8.635, 23.732], [2.587, 2.167, 19.741], [0.95, 6.65, 19.662], [7.639, 2.828, 18.15], [4.399, 2.238, 23.298], [6.111, 2.452, 20.03], [4.473, 1.134, 19.651], [9.812, 1.762, 16.164], [0.771, 3.171, 18.465], [4.401, 3.707, 21.907], [7.9, 3.706, 21.916], [9.415, 3.936, 18.372], [2.657, 6.194, 23.68], [9.727, 7.746, 20.016], [0.898, 3.71, 21.919], [7.898, 2.233, 23.302], [1.527, 7.053, 15.609], [6.163, -0.152, 20.097], [9.648, 6.193, 23.687], [6.303, 9.018, 18.038], [4.434, 6.532, 19.518], [4.728, -0.108, 15.083], [4.576, 2.663, 18.163], [2.582, 5.048, 19.843], [2.652, 3.386, 23.728], [7.902, 0.981, 21.716], [4.257, 1.326, 16.382], [4.407, 6.236, 21.722], [0.891, 0.984, 21.721], [4.966, 3.134, 15.546], [6.151, 4.825, 22.204], [0.896, 8.956, 21.922], [7.901, 6.234, 21.725], [2.07, 3.685, 13.256], [4.397, 8.956, 21.915], [9.646, 3.385, 23.736], [7.83, 6.65, 16.312], [2.742, 3.673, 18.26], [4.4, 7.487, 23.308], [1.025, 0.701, 16.17], [0.898, 7.489, 23.315], [9.648, 4.826, 22.212], [2.73, 7.54, 19.916], [6.15, 0.942, 23.668], [7.898, 7.486, 23.312], [4.397, 0.981, 21.716], [9.567, -0.079, 20.152], [7.9, 8.953, 21.918], [6.15, 6.192, 23.681], [9.746, 9.268, 18.544], [0.897, 2.238, 23.306], [6.141, 5.075, 20.065], [6.149, 10.069, 22.199], [0.9, 6.236, 21.73], [9.646, 8.637, 23.74], [2.647, 10.073, 22.205], [6.146, 3.384, 23.728], [8.028, 6.602, 19.676], [2.714, 10.103, 16.899], [7.664, 2.738, 14.826], [9.569, 5.111, 20.063], [2.647, 0.946, 23.672], [9.647, 10.073, 22.206], [7.801, 1.214, 19.612], [2.651, 4.826, 22.206], [0.764, 8.185, 13.43], [9.644, 0.943, 23.679], [0.546, 0.475, 18.254], [6.248, 7.604, 19.586], [9.485, 2.423, 19.844], [2.483, 2.096, 16.75], [2.768, 9.048, 18.405], [10.62, 9.386, 15.806], [10.702, 5.771, 17.924], [6.116, 3.789, 18.693], [2.998, 10.15, 19.883], [4.551, 5.24, 15.53], [0.272, 10.117, 11.799], [1.04, 8.286, 18.302], [6.137, 3.045, 13.821], [3.399, 5.81, 12.027], [2.176, 4.658, 16.52], [4.327, 8.072, 18.087], [4.395, 0.112, 13.375], [0.706, 1.617, 19.67], [4.596, 5.122, 17.968], [7.966, -0.139, 18.111], [1.684, 4.81, 11.507], [6.608, 5.353, 15.594], [6.492, 8.077, 16.318], [9.589, 6.981, 15.305], [0.678, 5.536, 16.195]]}, "run_times": ["melt and quench of 2 cells with the learned potential PET-MAD, 64 runs (167 atoms): 2,158 to 6,281 s each on 4 vCPUs (AMD EPYC, Intel Xeon).", "r²SCAN relaxation, 128 runs (167 atoms): 103 to 1,185 s each on 16 vCPUs (AMD EPYC, Intel Xeon).", "HSE06 single point, 4 runs (167 atoms): 488 to 725 s each on 16 vCPUs (AMD EPYC, Intel Xeon)."]}